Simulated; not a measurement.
{"formula": "Ba4PdBi2Sb2", "space_group": "C2/m", "property": "relaxed structure and formation energy", "method": {"name": "r²SCAN+rVV10", "program": "dft"}, "notes": ["A learned potential took the relaxation's first steps, and DFT finished it. No distortion of lower symmetry was looked for, except any that an order of spins or orbitals brings, so the crystal may be unstable against one.", "The values with spin–orbit coupling rest on a further run, with no atom moved. All the others leave it out.", "The hull is built from a list of measured and predicted phases of these elements, in the same method. Most of those were relaxed by a learned potential and then loosely by DFT, which in a few left the potential's cell as it was.", "In our tests the cohesive energies of 22 transition metals missed by 0.4 eV per atom on average, and a compound carries its elements' errors in proportion.", "Without spin–orbit coupling, which lowers free atoms of Tl, Pb, Bi and Po, the cohesive energy is too high.", "Our list of phases has no other structure of this formula, so none was compared.", "Its two gaps alone don't show whether spin–orbit coupling has inverted the bands.", "Without spin–orbit coupling, the gap in r²SCAN+rVV10 of a compound of Pb, Bi or Po can be far wider than the real one, as it is in PbTe and Bi₂Te₃.", "With spin–orbit coupling a gap in r²SCAN+rVV10 is usually too narrow, unless the bands are inverted, so it needn't be nearer the real one than the gap without."], "caution": "Some of these results are doubtful; see the notes after them.", "structure": {"cell": {"a": 10.519, "b": 9.489, "c": 6.739, "beta": 91.26}, "sites": [["Ba", "8j", 0.1366, 0.2536, 0.7495], ["Pd", "2a", 0, 0, 0], ["Bi", "4i", 0.3918, 0, 0.8373], ["Sb", "4i", 0.1059, 0, 0.3576]], "relaxed_in": "r²SCAN+rVV10", "before_relaxation": {"source": "a calculated one from the Alexandria database", "space_group": "C2/m", "cell": {"a": 10.623, "b": 9.622, "c": 6.859, "beta": 91.51}, "sites": [["Ba", "8j", 0.1354, 0.2541, 0.7487], ["Pd", "2a", 0, 0, 0], ["Bi", "4i", 0.3909, 0, 0.8378], ["Sb", "4i", 0.1054, 0, 0.3566]]}}, "values": {"formation_energy_eV_per_atom": -1.014, "energy_above_hull_meV_per_atom": 100, "cohesive_energy_eV_per_atom": 3.68, "band_gap_eV": 0.2, "gap_is_direct": false, "least_direct_gap_eV": 0.57, "density_g_per_cm3": 6.51, "volume_Å3_per_atom": 37.36, "magnetic_order": "none", "formation_energy_with_spin_orbit_eV_per_atom": -1.012, "band_gap_with_spin_orbit_eV": 0.07, "least_direct_gap_with_spin_orbit_eV": 0.46, "dimensions_of_bonding": 3, "is_polar": false, "nearest_neighbours_Å": {"Pd–Sb": 2.63, "Bi–Bi": 3.13, "Ba–Pd": 3.29}, "neighbours": {"Ba": "1 Pd at 3.29 Å, 3 Bi (1 at 3.54, 1 at 3.64 and 1 at 3.65 Å), 3 Sb (1 at 3.57, 1 at 3.58 and 1 at 3.66 Å) and 2 Ba at 4.09 and 4.17 Å", "Pd": "2 Sb at 2.63 Å (180° apart) and 4 Ba at 3.29 Å", "Bi": "1 Bi at 3.13 Å and 6 Ba (2 at 3.54, 2 at 3.64 and 2 at 3.65 Å)", "Sb": "1 Pd at 2.63 Å, 1 Sb at 2.97 Å (Pd–Sb–Sb 106°) and 6 Ba (2 at 3.57, 2 at 3.58 and 2 at 3.66 Å)"}, "lowest_mixture_of_other_formulas": [{"formula": "Ba11Bi10", "space_group": "Immm", "share_of_atoms": 0.389, "formation_energy_eV_per_atom": -1.142, "structure_is_by_analogy": true}, {"formula": "BaPd2Sb2", "space_group": "P4/nmm", "share_of_atoms": 0.278, "formation_energy_eV_per_atom": -0.873, "structure_is_from": "the Materials Project"}, {"formula": "Ba5Sb4", "space_group": "Cmce", "share_of_atoms": 0.25, "formation_energy_eV_per_atom": -1.316, "structure_is_from": "the Materials Project"}, {"formula": "Ba5Bi4", "space_group": "Cmce", "share_of_atoms": 0.083, "formation_energy_eV_per_atom": -1.187, "structure_is_by_analogy": true}], "energy_above_that_mixture_meV_per_atom": 100}, "notes_on_the_results": {"notes": ["With a gap as narrow as this crystal's, r²SCAN+rVV10 can put the wrong valley lowest, as it does in Ge.", "The formation energy is relative to bcc Ba, fcc Pd (ferromagnetic in r²SCAN+rVV10, unlike the real metal; the moments lower that metal by about 10 meV per Pd atom), rhombohedral Bi and rhombohedral Sb.", "No moments survive from a start with parallel spins.", "The band gap is indirect, from Γ to the zone-boundary point k = (1, 0, −0.5). The least direct gap lies at a point near k = (0.47, 0, −0.06). Here k is in the reciprocal axes of the conventional cell."], "on_the_method": {"known_error": "On compounds with a large volume per atom in our tests, it missed measured formation enthalpies by 0.06 eV per atom and volumes by 1.7% on average. Its competing phases and elements may have used any of our builds. Put on one zero, their energies agreed within 0.13 meV per atom in nine of ten, but about one magnetic run in fifty ended in another state."}}, "run_times": {"relaxation_and_ground_state": ["The learned potential PET-MAD, first guess at the structure, which DFT may not use (9 atoms): 11 s on 4 vCPUs (Intel Xeon).", "r²SCAN+rVV10 single point, 4 runs (9 atoms): from 11 s (36 k-points, light settings) to 24 s (36 k-points, spin-polarised, light settings) on 4 vCPUs (Intel Xeon), summing to 74 s.", "r²SCAN+rVV10 single point (9 atoms, 128 k-points): 11 s on 16 vCPUs (Intel Xeon).", "r²SCAN+rVV10 relaxation, 2 runs (9 atoms): 10 s (120 k-points, 2 steps) and 18 s (54 k-points, 7 steps) on 16 vCPUs (Intel Xeon).", "r²SCAN+rVV10 single point with band energies, 2 runs (9 atoms, 80 k-points): 6 s (bands at 32 k-points) and 34 s (bands at 129 k-points) on 16 vCPUs.", "r²SCAN+rVV10+SOC single point with band energies, 2 runs (9 atoms, 36 k-points): 8 s (bands at 11 k-points) and 39 s (with a search for the band edges over many further k-points) on 16 vCPUs.", "Together these used 39 vCPU-minutes."]}}